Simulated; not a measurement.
{"formula": "C15H13N3O2S", "space_group": "P-1", "property": "electric field gradients and quadrupole couplings", "method": {"name": "r²SCAN+rVV10", "program": "dft", "known_error": "In our tests on 74 crystals, 83 quadrupole couplings of various elements lay typically 10% from the measured ones, and within 25% four times in five, though small ones can be far off."}, "notes": ["The gradients are for atoms at rest. Vzz is the tensor's principal value of largest size. A coupling is the size of eQVzz/h, for the isotope's tabulated quadrupole moment Q (Stone, IAEA, INDC(NDS)-0833, 2021). A site's number counts its element's sites in the structure's order.", "Our tests had no ²H, and no ¹⁴N in a molecule. Where water or a CH₃, NH₃ or NH₄ group turns, a measured coupling is an average, and can be far smaller."], "caution": "Some of these results are doubtful; see the notes after them.", "values": {"sites": {"C1": {"Vzz_1e21_V_per_m2": 3.46, "asymmetry": 0.05}, "C2": {"Vzz_1e21_V_per_m2": -2.17, "asymmetry": 0.36}, "C3": {"Vzz_1e21_V_per_m2": 3.27, "asymmetry": 0.2}, "C4": {"Vzz_1e21_V_per_m2": 3.12, "asymmetry": 0.07}, "C5": {"Vzz_1e21_V_per_m2": 2.86, "asymmetry": 0.14}, "C6": {"Vzz_1e21_V_per_m2": -1.77, "asymmetry": 0.99}, "C7": {"Vzz_1e21_V_per_m2": -2.89, "asymmetry": 0.48}, "C8": {"Vzz_1e21_V_per_m2": 3.03, "asymmetry": 0.18}, "C9": {"Vzz_1e21_V_per_m2": 2.1, "asymmetry": 0.36}, "C10": {"Vzz_1e21_V_per_m2": 2.89, "asymmetry": 0.13}, "C11": {"Vzz_1e21_V_per_m2": 1.84, "asymmetry": 0.33}, "C12": {"Vzz_1e21_V_per_m2": 3.11, "asymmetry": 0.1}, "C13": {"Vzz_1e21_V_per_m2": 0.87, "asymmetry": 0.43}, "C14": {"Vzz_1e21_V_per_m2": 2.88, "asymmetry": 0.23}, "C15": {"Vzz_1e21_V_per_m2": 2.49, "asymmetry": 0.17}, "H1": {"Vzz_1e21_V_per_m2": 2.87, "asymmetry": 0.06, "isotope": "2H", "quadrupole_coupling_size_MHz": 0.199, "highest_NQR_line_MHz": 0.152}, "H2": {"Vzz_1e21_V_per_m2": 3.48, "asymmetry": 0.14, "isotope": "2H", "quadrupole_coupling_size_MHz": 0.24, "highest_NQR_line_MHz": 0.189}, "H3": {"Vzz_1e21_V_per_m2": 2.89, "asymmetry": 0.07, "isotope": "2H", "quadrupole_coupling_size_MHz": 0.199, "highest_NQR_line_MHz": 0.153}, "H4": {"Vzz_1e21_V_per_m2": 2.88, "asymmetry": 0.04, "isotope": "2H", "quadrupole_coupling_size_MHz": 0.199, "highest_NQR_line_MHz": 0.151}, "H5": {"Vzz_1e21_V_per_m2": 2.79, "asymmetry": 0.02, "isotope": "2H", "quadrupole_coupling_size_MHz": 0.193, "highest_NQR_line_MHz": 0.146}, "H6": {"Vzz_1e21_V_per_m2": 2.75, "asymmetry": 0.04, "isotope": "2H", "quadrupole_coupling_size_MHz": 0.19, "highest_NQR_line_MHz": 0.144}, "H7": {"Vzz_1e21_V_per_m2": 2.87, "asymmetry": 0.06, "isotope": "2H", "quadrupole_coupling_size_MHz": 0.198, "highest_NQR_line_MHz": 0.152}, "H8": {"Vzz_1e21_V_per_m2": 2.87, "asymmetry": 0.05, "isotope": "2H", "quadrupole_coupling_size_MHz": 0.198, "highest_NQR_line_MHz": 0.151}, "H9": {"Vzz_1e21_V_per_m2": 2.86, "asymmetry": 0.06, "isotope": "2H", "quadrupole_coupling_size_MHz": 0.197, "highest_NQR_line_MHz": 0.151}, "H10": {"Vzz_1e21_V_per_m2": 2.86, "asymmetry": 0.05, "isotope": "2H", "quadrupole_coupling_size_MHz": 0.198, "highest_NQR_line_MHz": 0.151}, "H11": {"Vzz_1e21_V_per_m2": 2.93, "asymmetry": 0.06, "isotope": "2H", "quadrupole_coupling_size_MHz": 0.202, "highest_NQR_line_MHz": 0.155}, "H12": {"Vzz_1e21_V_per_m2": 2.89, "asymmetry": 0.06, "isotope": "2H", "quadrupole_coupling_size_MHz": 0.2, "highest_NQR_line_MHz": 0.152}, "H13": {"Vzz_1e21_V_per_m2": 2.79, "asymmetry": 0.03, "isotope": "2H", "quadrupole_coupling_size_MHz": 0.193, "highest_NQR_line_MHz": 0.146}, "O1": {"Vzz_1e21_V_per_m2": 11.8, "asymmetry": 0.06, "isotope": "17O", "quadrupole_coupling_size_MHz": 7.33, "highest_NQR_line_MHz": 2.2}, "O2": {"Vzz_1e21_V_per_m2": 11.6, "asymmetry": 0.09, "isotope": "17O", "quadrupole_coupling_size_MHz": 7.16, "highest_NQR_line_MHz": 2.15}, "N1": {"Vzz_1e21_V_per_m2": -5.6, "asymmetry": 0.77, "Vzz_axis": "at 49° to its shortest bond (to N)", "isotope": "14N", "quadrupole_coupling_size_MHz": 2.77, "highest_NQR_line_MHz": 2.61}, "N2": {"Vzz_1e21_V_per_m2": -11.6, "asymmetry": 0.31, "Vzz_axis": "at 62° to its shortest bond (to N)", "isotope": "14N", "quadrupole_coupling_size_MHz": 5.75, "highest_NQR_line_MHz": 4.76}, "N3": {"Vzz_1e21_V_per_m2": -6.98, "asymmetry": 0.23, "Vzz_axis": "at 89° to the line to its nearest atom, an H", "isotope": "14N", "quadrupole_coupling_size_MHz": 3.45, "highest_NQR_line_MHz": 2.78}, "S": {"Vzz_1e21_V_per_m2": 2.05, "asymmetry": 0.8, "isotope": "33S", "quadrupole_coupling_size_MHz": 3.44, "highest_NQR_line_MHz": 1.9}}}, "structure": {"cell": {"a": 6.866, "b": 9.023, "c": 12.09, "alpha": 93.96, "beta": 105.02, "gamma": 110.82}, "sites": [["C", "2i", 0.0146, 0.3143, 0.0451], ["C", "2i", 0.0878, 0.1365, 0.8771], ["C", "2i", 0.1241, 0.9036, 0.1174], ["C", "2i", 0.1595, 0.8151, 0.0314], ["C", "2i", 0.2264, 0.3531, 0.0389], ["C", "2i", 0.2191, 0.3908, 0.6152], ["C", "2i", 0.2492, 0.4836, 0.4527], ["C", "2i", 0.2645, 0.2634, 0.9551], ["C", "2i", 0.2609, 0.5039, 0.341], ["C", "2i", 0.2666, 0.5561, 0.641], ["C", "2i", 0.2842, 0.6158, 0.5377], ["C", "2i", 0.3022, 0.6568, 0.315], ["C", "2i", 0.2961, 0.647, 0.7547], ["C", "2i", 0.324, 0.7695, 0.5081], ["C", "2i", 0.3322, 0.7882, 0.3971], ["H", "2i", 0.0142, 0.615, 0.8896], ["H", "2i", 0.1719, 0.2363, 0.4598], ["H", "2i", 0.2386, 0.4028, 0.2786], ["H", "2i", 0.259, 1.0026, 0.179], ["H", "2i", 0.2667, 0.566, 0.8169], ["H", "2i", 0.1855, 0.7104, 0.7459], ["H", "2i", 0.3127, 0.6779, 0.229], ["H", "2i", 0.3236, 0.8482, 0.0252], ["H", "2i", 0.3622, 0.4525, 0.1002], ["H", "2i", 0.343, 0.8694, 0.5709], ["H", "2i", 0.359, 0.9045, 0.3711], ["H", "2i", 0.4283, 0.2906, 0.9497], ["H", "2i", 0.4619, 0.7394, 0.7898], ["O", "2i", 0.0577, 0.1138, 0.2889], ["O", "2i", 0.3437, 0.0214, 0.8055], ["N", "2i", 0.1492, 0.1451, 0.6572], ["N", "2i", 0.1932, 0.2925, 0.6933], ["N", "2i", 0.2086, 0.3485, 0.5014], ["S", "2i", 0.1332, 0.0326, 0.764]], "relaxed_in": "r²SCAN+rVV10", "starting_structure": "a measured one from the Crystallography Open Database"}, "ground_state": {"method": "r²SCAN+rVV10", "program": "dft", "energy_above_hull_meV_per_atom": 269, "magnetic_order": "none"}, "notes_on_the_results": {"notes": ["By Löwdin's projections, N1's p orbital along the axis of Vzz holds 1.47 electrons, and the two across it 1.17 each on average; N2's p orbital along the axis of Vzz holds 1.57 electrons, and the two across it 1.06 each on average; N3's p orbital along the axis of Vzz holds 1.57 electrons, and the two across it 1.24 each on average. These counts move charge from anions to cations, so they compare only between sites with like neighbours, and to about 0.03 electron. In our tests such counts followed large changes of a gradient, but not always those of about 10%.", "Where the asymmetry is near 1, Vzz's sign and axis say little.", "The remaining notes are on the crystal's structure and ground state.", "Its volume ends 7% smaller than in the measured structure from which it began. The calculation leaves out thermal and zero-point expansion.", "In our tests on crystals of molecules, so narrow a gap in r²SCAN+rVV10 was typically 25 to 40% narrower than HSE06's, which may itself be too narrow."]}, "run_times": {"this_property": ["r²SCAN+rVV10 single point with electric field gradients (68 atoms, 72 k-points): 24 s on 16 vCPUs (AMD EPYC).", "r²SCAN+rVV10 single point (68 atoms, 72 k-points): 38 s on 16 vCPUs (AMD EPYC).", "Together these used 17 vCPU-minutes."]}}